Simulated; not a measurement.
{"formula": "Hf5Co4Cu", "space_group": "P4/mmm", "property": "magnetic moments under pressure", "method": {"name": "r²SCAN, from cells of slightly less and more volume with the shape and atoms relaxed, at 0 K", "program": "dft", "known_error": "In our tests of r²SCAN on three strongly magnetic metals, the net moment's fall with pressure was within 12% of the measured one in two of them, but three times too small in YFe₂, and in 29 crystals whose d ln m/d ln V was 1 or more, another meta-GGA found no magnetic order in half, and typically differed by a factor of two in the rest."}, "notes": ["The values leave out spin–orbit coupling.", "The remaining notes are on the crystal's structure and ground state.", "r²SCAN puts the magnetic metals Cr, Fe and Co too low in energy beside many of their compounds, so one that has been made can seem unstable, most of all where that element is among its competing phases.", "r²SCAN can give a metal moments that are too large, or that the real one lacks, and can choose the wrong order."], "structure": {"cell": {"a": 3.176, "c": 15.952}, "sites": [["Hf", "1a", 0, 0, 0], ["Hf", "2g", 0, 0, 0.1982], ["Hf", "2g", 0, 0, 0.3966], ["Co", "2h", 0.5, 0.5, 0.0993], ["Co", "2h", 0.5, 0.5, 0.2985], ["Cu", "1d", 0.5, 0.5, 0.5]], "relaxed_in": "r²SCAN", "starting_structure": "a calculated one from the Alexandria database"}, "values": {"log_moment_slope_with_log_volume": 1.62, "hydrostatic_bulk_modulus_GPa": 147}, "ground_state": {"method": "r²SCAN", "program": "dft", "energy_above_hull_meV_per_atom": 19, "magnetic_order": "ferromagnetic"}, "notes_on_the_results": {"notes": ["With 2% less and more volume (steps of 0.02 in ln V), and the shape and atoms relaxed, in the same magnetic order, the pressure changes by +3.06 and −2.83 GPa, which is a bulk modulus of 147 GPa. Each 1% of volume changes a by 0.34% and c by 0.32%.", "The integral of the spin density's size, which is 0.83 μB per atom, changes by −3.28% when squeezed and by +3.21% when stretched, so d ln m/d ln V is 1.62. The net moment changes by +0.003 and 0.000 μB per formula unit."]}, "run_times": {"this_property": ["r²SCAN relaxation in a fixed cell, 5 runs (10 atoms, 512 k-points, spin-polarised): from 29 s (2 steps) to 48 s (3 steps) on 16 vCPUs (Intel Xeon), summing to 3.0 min."]}}